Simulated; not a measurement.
{"formula": "U2(PO4)3", "space_group": "Cc", "property": "refractive index and optical absorption", "method": {"name": "r²SCAN+U by independent particles, moved to HSE06's gap, without excitons, local fields, phonons or spin–orbit coupling", "program": "dft", "known_error": "In our test on PbTe, whose gap spin–orbit coupling nearly closes, this method falsely made it a solar cell of 28% efficiency."}, "notes": ["Spin–orbit coupling, which is left out, splits a partly filled f shell, and may change the gap and this spectrum markedly.", "The onsets share the error of HSE06's gap. We have no test on such magnets, and in our tests on four magnetic dioxides of actinides HSE06 missed the measured gap by 0.3 eV on average.", "The remaining notes are on the crystal's structure and ground state.", "The crystal's structure is within 0.1 Å of space group R3c.", "The ground state's moments on uranium are the spins alone, without the orbital moments that spin–orbit coupling brings. The real moments on uranium, and their order, may be quite different, or they may vanish.", "The ground state's two gaps alone don't show whether spin–orbit coupling has inverted the bands.", "In our tests on UO₂, CeO₂ and CeF₃, the gap in r²SCAN+U was about 1 to 3 eV too narrow (against the measured gaps in Chen and Kaltsoyannis, J. Phys. Chem. C 126, 11426, 2022; Lukens et al., Chemical Science, 2023; and Itoh et al., Journal of Luminescence, 2009).", "With spin–orbit coupling a gap in r²SCAN+U is usually too narrow, unless the bands are inverted, so it needn't be nearer the real one than the gap without.", "r²SCAN+U can choose the wrong magnetic order, or give one to a crystal that really has none.", "With a U, an order of the f orbitals can distort a crystal far more than it really does."], "caution": "Some of these results are doubtful; see the notes after them.", "values": {"refractive_index_at_long_wavelengths": 1.7, "electronic_permittivity": 2.87, "refractive_index_at_589_nm": 1.66, "refractive_index_at_589_nm_by_polarisation": {"along b": 1.62, "at 54° from a": 1.65, "at 19° from c": 1.7}, "birefringence_at_long_wavelengths": 0.009, "birefringence_at_589_nm": 0.08, "abbe_number": null, "onset_of_direct_absorption_at_1_per_μm_eV": 1.97, "onset_above_band_gap_eV": 0.18, "onset_of_direct_absorption_at_10_per_μm_eV": 4.37, "direct_absorption_at_589_nm_per_μm": 4.8, "efficiency_of_an_ideal_solar_cell_0.5_μm_thick_by_direct_absorption_percent": 12.7}, "structure": {"cell": {"a": 16.149, "b": 9.263, "c": 9.582, "beta": 124.45}, "sites": [["U", "4a", 0, 0.2494, 0], ["U", "4a", 0.2158, 0.2496, 0.6454], ["P", "4a", 0.116, 0.0333, 0.8278], ["P", "4a", 0.2479, 0.4018, 0.3313], ["P", "4a", 0.4653, 0.1184, 0.8269], ["O", "4a", 0.0482, 0.0591, 0.1725], ["O", "4a", 0.0549, 0.1345, 0.8604], ["O", "4a", 0.0598, 0.3098, 0.483], ["O", "4a", 0.1564, 0.3324, 0.178], ["O", "4a", 0.1832, 0.0656, 0.4845], ["O", "4a", 0.1876, 0.1219, 0.8016], ["O", "4a", 0.2443, 0.4326, 0.8047], ["O", "4a", 0.2458, 0.3758, 0.4899], ["O", "4a", 0.344, 0.3416, 0.361], ["O", "4a", 0.3721, 0.1907, 0.8051], ["O", "4a", 0.4644, 0.1452, 0.6698], ["O", "4a", 0.4648, 0.0421, 0.3578]], "relaxed_in": "r²SCAN+U (U = 1 eV on uranium)", "starting_structure": "a guess, made by putting other elements into another crystal's structure, and relaxing or resizing it with learned potentials"}, "ground_state": {"method": "r²SCAN+U", "program": "dft", "energy_above_hull_meV_per_atom": 0, "magnetic_order": "ferromagnetic", "kind_of_order_is_decided_in_this_method": false}, "notes_on_the_results": {"notes": ["Spin–orbit coupling takes much of r²SCAN+U's gap, so this spectrum, which lacks it, may be far from the real one.", "Every transition is moved up by 1.02 eV, which makes the least direct gap 1.79 eV, as in HSE06. That is also its band gap.", "The transition across r²SCAN+U's least direct gap, at Γ, is forbidden or nearly so: its Kane energy 2|p|²/m is under 0.01 eV. No transition at that point up to 3.0 eV higher has a mean Kane energy of 1 eV.", "Some polarisation reaches 1 per μm at 1.88 eV, and at 2.00 eV all of them do, a spread of 0.12 eV. The first polarisation lies at 4° from a and the last at 20° from c, 32° apart. In between, the strongest absorption falls back to 1.0 per μm, at 1.93 eV.", "Up to 9 eV, the mean ε₂, smoothed by 0.1 eV, has 5 peaks, of which the lowest in energy and the most prominent are 0.45 at 2.1 eV, 1.7 at 4.6 eV, 1.7 at 6.2 eV and 1.7 at 6.8 eV.", "Light of 589 nm lies above the direct gap, so the index there is the real part of a complex one, which we haven't tested and which can change fast with the wavelength. The mean index doesn't rise from 656 nm to 486, where it is 1.79 and 1.69, so it has no Abbe number.", "Sunlight (AM1.5G) offers 19.9 mA/cm² above the band gap of 1.79 eV, of which a film 500 nm thick on a mirror, with no reflection at its front, absorbs 9.4. With only the radiative loss of a perfect absorber with that gap, a film's efficiency would be 12.7%. That is as uncertain as the absorption near the edge.", "The shift exceeds the gap that it corrects, so the strength of the absorption near the edge is uncertain. Where that absorption is strong, the index is uncertain too, even at long wavelengths. In a magnet one shift for all transitions is crude, and those within an ion's own shell, which colour many such crystals, are missing. With uranium, spin–orbit coupling could lower the edge by anything from almost nothing to about 1.2 eV, and no value from this spectrum is corrected for that. If p, d or f levels of uranium form a band edge, spin–orbit coupling mixes them, which can brighten a weak or forbidden transition, though not one that parity forbids, and can shrink the spread between polarisations. r²SCAN+U misplaces the f levels of uranium, so the transitions from or to them are unreliable.", "The remaining notes are on the crystal's structure and ground state.", "The crystal's relaxation began in space group R-3c with 34 atoms in the primitive cell, and didn't keep that symmetry.", "The magnetic order is undecided, since no other order was obtained on this structure."]}, "run_times": {"this_property": ["HSE06 single point with band energies (34 atoms, 16 k-points, bands at 3 k-points, spin-polarised): 14 min on 16 vCPUs (AMD EPYC).", "HSE06 single point with band energies (34 atoms, 16 k-points, bands at 3 k-points, spin-polarised): 6.1 min on 32 vCPUs (AMD EPYC).", "PBEsol+U single point, 2 runs (34 atoms, 9 k-points, spin-polarised): 21 s to 3.8 min each on 4 vCPUs (AMD EPYC).", "PBEsol+U search for the lowest filling of the orbitals (34 atoms, 9 k-points, spin-polarised, light settings): 5.1 min on 4 vCPUs (AMD EPYC).", "r²SCAN+U single point with independent-particle optics, 2 runs (34 atoms, 72 k-points, spin-polarised): 2.4 min (1 k-point for the optics, 94 empty bands) and 32 min (166 empty bands, k·p interpolation between the k-points) on 16 vCPUs (AMD EPYC).", "Together these used 17 vCPU-hours."]}}